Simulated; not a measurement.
{"formula": "Rh3ZnGa2", "space_group": "P4/mmm", "property": "plasma frequency and Fermi velocity", "method": {"name": "r²SCAN", "program": "The DFT code and BoltzTraP2 26.3.1", "known_error": "In our tests on 28 metals, its plasma frequencies missed the measured ones by 13% in the median and were mostly too high, most of all in the magnets Fe and FeSn, at 1.7 and 2.6 times the measured."}, "notes": ["BoltzTraP2 interpolated the bands from 576 irreducible k-points. The sums over the Fermi surface are at 300 K, without spin–orbit coupling. The plasma frequency is Drude's, unscreened. All electrons are taken to have one mean free path λ, which isn't calculated. Correlations that make electrons heavier are left out."], "structure": {"cell": {"a": 2.994, "c": 8.975}, "sites": [["Rh", "1a", 0, 0, 0], ["Rh", "2g", 0, 0, 0.3289], ["Zn", "1d", 0.5, 0.5, 0.5], ["Ga", "2h", 0.5, 0.5, 0.1706]], "relaxed_in": "r²SCAN", "starting_structure": "a calculated one from the Open Quantum Materials Database"}, "values": {"plasma_frequency_eV": 5.0, "rms_fermi_velocity_1e5_m_per_s": 7.8, "resistivity_times_mean_free_path_1e-16_ohm_m2": 17.4, "lowest_plasma_frequency_eV": 4.64, "highest_plasma_frequency_eV": 5.17, "resistivity_times_mean_free_path_along_best_axis_1e-16_ohm_m2": 16.3, "resistivity_times_mean_free_path_along_worst_axis_1e-16_ohm_m2": 19.8}, "ground_state": {"method": "r²SCAN", "program": "dft", "energy_above_hull_meV_per_atom": 16, "magnetic_order": "none"}, "notes_on_the_results": {"notes": ["The plasma frequency is 5.17 eV in the ab plane and 4.64 along c, with a root mean square of 5.00. On their own k-mesh, these sums have 0.21 states per eV and atom at the Fermi level.", "The resistivity times λ is 16.3 × 10⁻¹⁶ Ω m² in the ab plane and 19.8 along c, with a harmonic mean of 17.4.", "The remaining notes are on the crystal's structure and ground state.", "The crystal lies 16 meV per atom above another structure of this formula, one built by analogy with a form of Sc₂Rh₃Zn, in space group P-3m1."]}, "run_times": {"this_property": ["r²SCAN single point with band energies, 4 runs (6 atoms, 486 k-points): from 9 s (bands at 105 k-points) to 17 s (bands at 320 k-points) on 4 vCPUs (AMD EPYC), summing to 52 s.", "r²SCAN single point with band energies (6 atoms, 486 k-points, bands at 576 k-points): 15 s on 16 vCPUs (AMD EPYC).", "BoltzTraP2, band interpolation and Boltzmann transport, 3 runs (6 atoms, 8 bands): from 12 s (576 irreducible k-points) to 15 s (105 irreducible k-points) on 4 vCPUs (AMD EPYC), summing to 40 s.", "Together these used 10 vCPU-minutes."]}}